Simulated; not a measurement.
{"formula": "YScN2", "space_group": "P4/mmm", "property": "surface energy and band edges", "of": {"face": "(1 1 0)", "termination": "YScN2, with YScN2 at 2.36 Å beneath it as cut"}, "method": {"name": "r²SCAN on a slab, with HSE06 for the band edges that are marked so", "program": "dft", "known_error": "In our tests on ten faces, ionisation energies were on average 0.4 eV off in HSE06 and 0.8 in r²SCAN, and up to 1.1 and 1.7 too low (MgO), and seven faces' affinities 0.3 and 0.4 eV off on average, and up to 0.9 and 1.2; the surface energy is untested."}, "notes": ["The cut breaks 9.0 Sc–N (2.36 Å) and 9.0 Y–N (2.36 Å) bonds per nm², for the two new faces together.", "The slab is bare and stoichiometric. A learned potential (PET-OMat) chose its cut and starting positions, from which r²SCAN relaxed it, with its middle held. A reconstruction may have been missed."], "caution": "The crystal's structure or ground state is in some doubt; see the notes after the results.", "structure": {"cell": {"a": 3.34, "c": 4.71}, "sites": [["Y", "1a", 0, 0, 0], ["Sc", "1d", 0.5, 0.5, 0.5], ["N", "1b", 0, 0, 0.5], ["N", "1c", 0.5, 0.5, 0]], "relaxed_in": "r²SCAN", "starting_structure": "a calculated one from the Open Quantum Materials Database", "slab": {"atoms": 40, "thickness_A": 23.6, "surface_cell": {"a": 4.71, "b": 4.72, "gamma": 90.0}}}, "values": {"surface_energy_J_per_m2": 1.04, "ionisation_energy_eV": 3.38, "electron_affinity_eV": 2.96, "ionisation_energy_hse06_eV": 3.72, "electron_affinity_hse06_eV": 2.73, "gap_at_face_eV": 0.43, "tensile_surface_stress_averaged_over_directions_N_per_m": 2.8, "outer_atoms_move_out_from_slab_middle_A": {"Y": 0.05, "Sc": -0.2, "N": {"least": -0.2, "greatest": -0.01}}}, "ground_state": {"method": "r²SCAN", "program": "dft", "energy_above_hull_meV_per_atom": 97, "magnetic_order": "none"}, "notes_on_the_results": {"notes": ["The remaining notes are on the crystal's structure and ground state.", "Another structure of this formula, one from the Materials Project in space group R-3m, lies 39 meV per atom below the crystal.", "In r²SCAN, a gap as narrow as this crystal's is often half the real one, or less."]}, "run_times": {"this_property": ["The learned potential PET-OMat, first guess at the structure, which DFT may not use (4 atoms): 7 s on 4 vCPUs (Intel Xeon).", "The learned potential PET-OMat, screening and relaxations of candidate slabs, 3 runs (at most 128 atoms): from 23 s (1 face) to 99 s (13 faces) on 16 vCPUs (Intel Xeon), summing to 2.5 min.", "r²SCAN relaxation in a fixed cell, 5 runs (cell with vacuum): from 8 s (20 atoms, 49 k-points, 4 steps) to 25 s (56 atoms, 20 k-points, 5 steps) on 16 vCPUs (AMD EPYC), summing to 75 s.", "r²SCAN relaxation in a fixed cell (12 atoms, 49 k-points, cell with vacuum, 4 steps): 20 s on 4 vCPUs (Intel Xeon).", "r²SCAN single point, 10 runs: from 7 s (4 atoms, 648 k-points) to 47 s (28 atoms, 36 k-points, cell with vacuum) on 4 vCPUs (Intel Xeon), summing to 3.4 min.", "r²SCAN single point, 3 runs (cell with vacuum): from 13 s (40 atoms, 30 k-points) to 23 s (56 atoms, 30 k-points) on 16 vCPUs (AMD EPYC), summing to 51 s.", "r²SCAN single point with band energies, 3 runs (cell with vacuum): from 11 s (20 atoms, 81 k-points, bands at 28 k-points) to 55 s (56 atoms, 30 k-points, bands at 22 k-points) on 16 vCPUs (AMD EPYC), summing to 93 s.", "r²SCAN single point with band energies, 2 runs (4 atoms, bands at 1 k-point): 5 s (256 k-points) and 6 s (432 k-points) on 4 vCPUs (Intel Xeon).", "HSE06 single point, 4 runs: from 7 s (4 atoms, 256 k-points) to 63 s (40 atoms, 12 k-points, cell with vacuum) on 16 vCPUs, summing to 1.8 min.", "Together these used 2.4 vCPU-hours.", "These runs were for 3 cuts of its faces together."]}}